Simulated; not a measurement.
{"formula": "CaGe3Br8", "space_group": "R-3m", "property": "one free layer's structure and bands, and the energy to peel it off the crystal", "method": {"name": "r²SCAN+rVV10, with HSE06 for the gap that is marked so", "program": "dft", "known_error": "In our tests its exfoliation energies lay within the wide scatter of measurements for three crystals and 35% under the one measurement for a fourth, the gaps of 11 monolayers were on average a fifth narrower than tunnelling spectra give on a substrate (which itself narrows them), and the ionisation energies of three dichalcogenides were within 0.15 eV of the usual values on a substrate, so that with the narrow gaps their affinities came out 0.4 to 0.6 eV too large, while wide-gap BN's ionisation energy was 1.5 eV too small. Those tests were all without HSE06."}, "notes": ["The layer's values leave out spin–orbit coupling.", "The shortest contact between the crystal's layers is Br–Br.", "The layer was relaxed with about 14 Å of vacuum between its images, keeping its symmetry, and wasn't tested for distortions or unstable vibrations. Its cell is converged to about 0.3% by its stress, with any steps made between relaxations in fixed cells.", "The space group and the ground state are the bulk crystal's, as are the sizes of the errors in the later notes, though their warnings about the method hold for the layer too.", "The remaining notes are on the crystal's structure and ground state.", "The gap of a halide in r²SCAN+rVV10 is typically 25 to 35% too narrow, by our tests."], "caution": "Some of these results are doubtful; see the notes after them.", "structure": {"free_layer": {"layer_group_in_its_standard_setting": "p-3m1", "cell": {"a": 8.112, "b": 8.112, "gamma": 120.0}, "columns": ["element", "x", "y", "height_Å"], "atoms": [["Ca", 0.0, 0.0, 0.0], ["Ge", 0.0, 0.5, 0.0], ["Ge", 0.5, 0.0, 0.0], ["Ge", 0.5, 0.5, 0.0], ["Br", 0.3398, 0.1699, -1.598], ["Br", 0.8301, 0.1699, -1.598], ["Br", 0.8301, 0.6602, -1.598], ["Br", 0.3333, 0.6667, -1.59], ["Br", 0.6667, 0.3333, 1.59], ["Br", 0.1699, 0.3398, 1.598], ["Br", 0.1699, 0.8301, 1.598], ["Br", 0.6602, 0.8301, 1.598]], "relaxed_in": "r²SCAN+rVV10"}, "bulk_crystal": {"cell": {"a": 8.112, "c": 18.955}, "sites": [["Ca", "3a", 0, 0, 0], ["Ge", "9e", 0.5, 0, 0], ["Br", "6c", 0, 0, 0.2493], ["Br", "18h", 0.1634, 0.8366, 0.5827]], "relaxed_in": "r²SCAN+rVV10", "starting_structure": "a calculated one from the Alexandria database"}}, "values": {"exfoliation_energy_meV_per_Å2": 11.7, "exfoliation_energy_meV_per_atom": 55, "layer_band_gap_eV": 2.88, "layer_gap_is_direct": false, "layer_least_direct_gap_eV": 3.4, "layer_valence_top_at": "a point near K", "layer_conduction_bottom_at": "Γ", "layer_band_gap_hse06_eV": 3.39, "layer_ionisation_energy_eV": 6.79, "layer_electron_affinity_eV": 3.91, "layer_magnetic_order": "none", "layer_thickness_between_outermost_nuclei_Å": 3.2, "layer_strain_when_freed_percent": 0.0, "layer_spacing_in_the_crystal_Å": 6.32, "shortest_contact_between_layers_Å": 3.89}, "ground_state": {"method": "r²SCAN+rVV10", "program": "dft", "energy_above_hull_meV_per_atom": 14, "magnetic_order": "none"}, "notes_on_the_results": {"notes": ["Where the edges lie is less sure than the gap, since other valleys may come close.", "In HSE06, by the DFT code, at the same positions and without spin–orbit coupling, the layer's gap is 3.39 eV, indirect by 0.55 eV. The crystal's gap in HSE06 is 3.14 eV.", "The remaining notes are on the crystal's structure and ground state.", "The crystal's relaxation began in space group C2/m with 12 atoms in the primitive cell, and ended within 0.03 Å of the higher symmetry of space group R-3m."]}, "run_times": {"this_property": ["r²SCAN+rVV10 single point, 8 runs (12 atoms): from 11 s to 23 s (both of those: 45 k-points) on 4 vCPUs (Intel Xeon), summing to 2.1 min.", "r²SCAN+rVV10 relaxation in a fixed cell, 2 runs (12 atoms, 9 k-points, cell with vacuum, 4 steps): 15 to 22 s each on 4 vCPUs (Intel Xeon).", "r²SCAN+rVV10 single point with band energies, 3 runs (12 atoms, 9 k-points, cell with vacuum): from 8 s (bands at 42 k-points) to 19 s (bands at 72 k-points) on 16 vCPUs, summing to 36 s.", "HSE06 single point with band energies (12 atoms, 9 k-points, bands at 3 k-points, cell with vacuum): 33 s on 32 vCPUs (Intel Xeon).", "HSE06 single point with band energies (12 atoms, 3×3×3 k-mesh, bands at 5 k-points): 21 s on 16 vCPUs (Intel Xeon).", "Together these used 44 vCPU-minutes."]}}